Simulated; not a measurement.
{"formula": "Cu2ZnSiTe4", "space_group": "I-42m", "property": "point defect", "of": {"defect": "Al on Zn's site"}, "method": {"name": "HSE06 supercell at one k-point, with the atoms relaxed from where r²SCAN+rVV10 left them after a search in PBEsol, and corrected for its size, with r²SCAN+rVV10's changes of energy in a larger supercell of 128 atoms", "program": "VASP 6.6.1, with our DFT code for the band gap and the permittivities, and pydefect 0.10.1 for the correction", "known_error": "Twenty donors' levels were 0.13 eV from measured ones on average, but the eight deeper than 0.1 eV were 0.3 off and the worst 1.2; those tests had no larger supercell and no relaxation in the hybrid."}, "notes": ["Charges from +1 to −1 were calculated, in a supercell of 48 atoms whose images lie 11.1 Å apart. There, at one mean-value k-point, away from Γ, VASP relaxed seven defect structures with PBEsol, and then, with r²SCAN+rVV10, the best at each charge that the defect held. A relaxation stops, often at its first step in the second functional, once it is predicted to gain under 4 meV more in the first or 8 meV in the second, and that gain is counted. One that runs out of steps may have up to 50 meV left. The size correction (after Kumagai and Oba) uses a static permittivity of 12.6 to 12.7 by axis.", "Only the nearest neighbours are listed, so longer bonds may be left out.", "The remaining notes are on the crystal's structure and ground state.", "r²SCAN+rVV10 puts Cu's and Ag's filled d levels too high, so such a compound's gap is typically 0.6 to 1.1 eV too narrow, and can close.", "With spin–orbit coupling a gap in r²SCAN+rVV10 is usually too narrow, so it needn't be nearer the real one than the gap without."], "caution": "Some of these results are doubtful; see the notes after them.", "values": {"host_band_gap_eV": 1.14, "stable_charges": [1, 0], "further_charges_may_be_stable": true, "transition_levels": [{"charges": "+1/0", "above_valence_band_eV": null, "below_conduction_band_eV": null}]}, "structure": {"cell": {"a": 5.947, "c": 11.842}, "sites": [["Cu", "4d", 0, 0.5, 0.25], ["Zn", "2a", 0, 0, 0], ["Si", "2b", 0, 0, 0.5], ["Te", "8i", 0.2422, 0.2422, 0.3703]], "relaxed_in": "r²SCAN+rVV10", "starting_structure": "a calculated one from the Materials Project"}, "ground_state": {"method": "r²SCAN+rVV10", "program": "our DFT code", "energy_above_hull_meV_per_atom": 11, "magnetic_order": "none"}, "notes_on_the_results": {"notes": ["VASP then relaxed the perfect cell and two of the defect's structures in HSE06, on the same lattice but without dispersion forces. The perfect cell's atoms moved by up to 0.03 Å, which gained 0.10 eV, and the defect's structures were given the same moves beforehand. The valence-band top is the perfect cell's highest level, moved by r²SCAN's step from its k-point to the true top. The gap of 1.14 eV is HSE06's by our DFT code on r²SCAN's structure, plus the 0.11 eV by which relaxing widened it at the cell's k-point. These values leave out spin–orbit coupling, which narrows the ground state's gap by 0.17 eV.", "A carrier is widely spread in the hybrid. In so small a cell its exchange with itself and the size correction then make its level too deep, so that isn't settled.", "With r²SCAN+rVV10, VASP also relaxed the states that are stable or nearly so in a larger supercell, of 128 atoms whose images lie 16.8 Å apart, and corrected them likewise. That changed their energies by +0.01 eV at +1. HSE06 wasn't run in that cell, and its energies at those charges are given the same changes.", "As the Fermi level rises through the gap, the defect's charge goes from +1 to 0. (+1/0) isn't settled, and came out 1.11 eV above the valence-band top and 0.03 eV below the conduction-band bottom. No negative state was found to be stable in the gap.", "Counting from the valence-band top, the study from r²SCAN+rVV10's energies, in HSE06's gap of 1.03 eV on r²SCAN's structure, has (+1/0) shallow, about 0.019 eV from the conduction-band bottom by a hydrogen-like model.", "At a charge of +1, it has 4 Te at 2.64 Å, where Zn had 4 Te at 2.66 Å. At a charge of 0, with one unpaired electron and 69% of the atoms' spin on two Si, four Te and one Al, it has 4 Te at 2.58 to 2.67 Å, where Zn had 4 Te at 2.66 Å.", "The defect's own relaxation in HSE06 gained 0.01 eV at +1 and 0.02 eV at 0. At a charge of 0 a carrier has a wide orbital, which in so small a cell gains up to 0.10 eV too much by exchange with itself, so it may be bound that much less.", "At a charge of −1 the extra electrons spread widely from each of the search's usual starting structures that settled in PBEsol, whose conduction band lies too low. So three distorted starting structures were relaxed again at a k-point where that band lies 0.28 eV higher. None gave a settled structure with those electrons localised in the gap. A DX centre isn't ruled out."]}, "run_times": {"this_property": ["Our DFT code, r²SCAN single point, 2 runs (8 atoms): 11 s (200 k-points) and 14 s (75 k-points) on 4 vCPUs (Intel Xeon).", "Our DFT code, r²SCAN single point with band energies, 3 runs (8 atoms): from 9 s (5×5×5 k-mesh, bands at 4 k-points) to 24 s (147 k-points, bands at 70 k-points) on 4 vCPUs (Intel Xeon 6975P-C), summing to 44 s.", "Our DFT code, HSE06 single point with band energies (8 atoms, 75 k-points, bands at 3 k-points): 61 s on 16 vCPUs (AMD EPYC).", "Our DFT code, r²SCAN DFPT Γ-point phonons, permittivity and Born charges with their ground state (8 atoms, 200 k-points, further k-points of its own for the field's response): 5.5 min on 4 vCPUs (Intel Xeon Platinum 8488C).", "pydefect, finite-size charge corrections, 8 runs: 2 to 3 s each on 4 vCPUs (AMD EPYC), summing to 17 s.", "Its runs, timed or not, include those on the perfect crystal, and the semilocal search for the defect's structures."]}}